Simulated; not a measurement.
{"material": "amorphous Sc₀.₇La₀.₃O₁.₅ on monolayer WS₂", "family": "amorphous insulators on monolayer channels", "design": {"channel": "WS2", "host": "Sc", "guest": "La", "share": 0.3, "nitrogen": 0}, "what": "one periodic stack of amorphous Sc₀.₇La₀.₃O₁.₅ and monolayer WS₂, with two interfaces", "formula": "La13Sc31W12H8O70S24", "method": "A stack is periodic, with one perfect trigonal prismatic sheet of 12 formula units between the two faces of a film of the insulator. The film was melted and quenched alone by the learned potential PET-MAD, with every mass set to 25 u, and four hydrogens on each face, which extra anions balance (two H₂O in an oxide). Restraints kept it within 21 Å, the anions apart, and each hydrogen on an anion near its face. That potential, with D3's dispersion, laid the sheet on the film and set the stack's height. Then r²SCAN+rVV10 relaxed its atoms for up to about eight steps at Γ, and r²SCAN at one other k-point lined up the sheet and the film's middle by the potentials at their atoms. The insulator's edges are medians over 6 cells of the glass alone, which PET-MAD quenched and r²SCAN relaxed. They are from PBE0 with 1/ε∞ of exact exchange, in one snapshot of PET-MAD's zero-point and 300 K vibrations. The sheet is cut from the 2H crystal, as r²SCAN+rVV10 relaxes that. Its edges are the free sheet's in HSE06, each moved as spin–orbit coupling moves r²SCAN's. The code is our DFT code, but for the crystal, the spin–orbit shifts and the glass's ε∞, which are VASP's.", "check_against_measurements": {"summary": "This method failed its check, against 20 barriers for holes by photoemission on MoS₂ and WS₂ of one or more layers. A change of insulator was 1.31 eV off (root mean square), where 0.5 was allowed and predicting no change gives 1.28. The values were 1.0 eV off, and the worst, one each of TiO₂ and ZnO, 2.5 eV. Three changes of channel on silica were 0.95 eV off, against 0.57. Six conduction edges by internal photoemission were from 0.4 eV too low to 1.4 eV too high. These figures are from before hydrogen was tethered to the anions in the melt. The channel's gap, which the barrier for electrons subtracts, is unchecked, as are the density, the permittivity and the bonds.", "properties": {}}, "caveats": ["The barriers rest on the dipoles of the film's faces, which the potential and the assumed amount of hydrogen set, and the standard errors leave that out. The potential feels no long-range field, and nothing keeps a film unpolarised. So a stack's barriers are for the film's middle, between faces whose own can differ by 2 eV. An insulator that is grown on a sheet may meet it quite differently, and its screening of the sheet's gap isn't included.", "A stack has a gap if r²SCAN gives it over 0.3 eV at its one k-point. The others are averaged in, and the mean is unsound if they are the majority.", "By our own rule, a cell is partly crystallised if its cations' strongest Bragg peak is over half a perfect crystal's. Glassy ones have 0.15 to 0.4 of it, and some lie between.", "The hybrid's gaps of these glasses can miss those of real films by about 2 eV either way. Silica's is 9.9 eV against a measured 8.9 (Afanas'ev and Stesmans, 2000).", "The quick quench leaves defects in some films, such as molecules of water, or silicon with under four anions."], "this_stack": {"electron_barrier_ev": 3.336, "hole_barrier_ev": 0.313, "r2scan_gap_at_one_k_point_ev": 1.417}, "mean_of_all_stacks": {"electron_barrier_ev": 3.158, "hole_barrier_ev": 0.491, "percent_with_a_gap": 100.0}, "partly_crystallised": false, "strongest_bragg_peak_of_the_cations": 0.21, "closest_pair_across_without_hydrogen": {"atoms": "S–O", "angstrom": 2.79}, "hydrogens_on_no_anion": 0, "oxygens_with_two_or_more_hydrogens": 1, "quench_ps": 14.7, "structure_from_learned_potential": {"lattice_angstrom": [[10.97, 0.0, 0.0], [-5.485, 9.5, 0.0], [0.0, 0.0, 23.182]], "sites_fractional": [["W", 0.1357, 0.6303, 0.0697], ["S", 0.8013, 0.2958, 0.0017], ["S", 0.8031, 0.2967, 0.1367], ["W", 0.302, 0.9636, 0.0699], ["S", 0.9688, 0.6308, 0.0027], ["S", 0.9692, 0.6301, 0.1375], ["W", 0.1364, 0.1297, 0.0678], ["S", 0.8006, 0.7937, 0.0043], ["S", 0.8022, 0.7967, 0.139], ["W", 0.3017, 0.462, 0.0693], ["S", 0.9666, 0.1286, 0.0019], ["S", 0.97, 0.1311, 0.1343], ["W", 0.4678, 0.7956, 0.0706], ["S", 0.1365, 0.464, 0.002], ["S", 0.1349, 0.463, 0.1365], ["W", 0.4689, 0.2959, 0.0695], ["S", 0.1339, 0.9608, 0.0018], ["S", 0.1353, 0.9656, 0.1369], ["W", 0.6358, 0.6291, 0.0713], ["S", 0.3035, 0.2976, 0.0012], ["S", 0.3007, 0.2947, 0.1362], ["W", 0.801, 0.9609, 0.0709], ["S", 0.47, 0.6303, 0.0032], ["S", 0.4675, 0.628, 0.137], ["W", 0.6347, 0.1305, 0.0705], ["S", 0.3029, 0.797, 0.0022], ["S", 0.3024, 0.797, 0.1373], ["W", 0.8024, 0.4632, 0.0697], ["S", 0.4687, 0.1291, 0.0023], ["S", 0.4678, 0.1301, 0.1377], ["W", 0.9683, 0.7965, 0.0706], ["S", 0.636, 0.4643, 0.0027], ["S", 0.6358, 0.4619, 0.1374], ["W", 0.9691, 0.2978, 0.0688], ["S", 0.6343, 0.962, 0.0051], ["S", 0.6344, 0.9633, 0.1379], ["O", 0.7991, 0.3878, 0.5922], ["O", 0.1802, 0.24, 0.5669], ["Sc", 0.5258, 0.5908, 0.2745], ["O", 0.027, 0.3022, 0.3189], ["Sc", 0.2205, 0.4903, 0.325], ["Sc", 0.4927, 0.9073, 0.6911], ["O", 0.6659, 0.8928, 0.6835], ["La", 0.7559, 0.0303, 0.883], ["O", 0.9891, 0.3441, 0.4912], ["O", 0.8007, 0.7739, 0.6334], ["Sc", 0.5259, 0.3811, 0.8173], ["O", 0.957, 0.7271, 0.8576], ["Sc", 0.5922, 0.202, 0.4148], ["Sc", 0.9894, 0.2919, 0.4072], ["O", 0.6264, 0.1366, 0.6825], ["Sc", 0.4344, 0.2472, 0.3184], ["O", 0.1585, 0.0147, 0.8172], ["O", 0.8365, 0.144, 0.5747], ["La", 0.4255, 0.8619, 0.3003], ["O", 0.4294, 0.9759, 0.6183], ["Sc", 0.685, 0.6882, 0.7075], ["O", 0.7822, 0.7679, 0.45], ["O", 0.1451, 0.4971, 0.4027], ["O", 0.6576, 0.549, 0.5465], ["O", 0.977, 0.8071, 0.7443], ["La", 0.6212, 0.1397, 0.5616], ["O", 0.9507, 0.6905, 0.5653], ["O", 0.3638, 0.1377, 0.4133], ["Sc", 0.1701, 0.9699, 0.7315], ["Sc", 0.1953, 0.5373, 0.4905], ["Sc", 0.7896, 0.9553, 0.6125], ["O", 0.0683, 0.6172, 0.6807], ["Sc", 0.0027, 0.1669, 0.5203], ["O", 0.6443, 0.0525, 0.7935], ["O", 0.1104, 0.6651, 0.4749], ["Sc", 0.2424, 0.6213, 0.718], ["O", 0.9341, 0.0938, 0.8078], ["O", 0.5357, 0.5409, 0.874], ["Sc", 0.9518, 0.7207, 0.6531], ["La", 0.9806, 0.3634, 0.6353], ["Sc", 0.6753, 0.2371, 0.7603], ["O", 0.2579, 0.1633, 0.6876], ["O", 0.536, 0.5478, 0.7652], ["La", 0.381, 0.2558, 0.5164], ["Sc", 0.5464, 0.7026, 0.8198], ["Sc", 0.4363, 0.1359, 0.6714], ["O", 0.6262, 0.298, 0.4903], ["O", 0.3007, 0.4527, 0.2489], ["O", 0.4413, 0.6095, 0.351], ["O", 0.3476, 0.9601, 0.736], ["O", 0.5706, 0.7814, 0.2529], ["La", 0.9329, 0.5744, 0.7792], ["O", 0.5189, 0.5221, 0.6544], ["Sc", 0.3787, 0.3772, 0.7145], ["Sc", 0.4466, 0.4688, 0.404], ["O", 0.1994, 0.6515, 0.3054], ["La", 0.8607, 0.4988, 0.5004], ["O", 0.3731, 0.7329, 0.5114], ["O", 0.2352, 0.1075, 0.2942], ["O", 0.7355, 0.8212, 0.7828], ["O", 0.9591, 0.9749, 0.333], ["O", 0.3093, 0.313, 0.7984], ["Sc", 0.7363, 0.5003, 0.3229], ["Sc", 0.1561, 0.0879, 0.3805], ["O", 0.7248, 0.402, 0.8153], ["O", 0.55, 0.1415, 0.3208], ["Sc", 0.8055, 0.7578, 0.5373], ["O", 0.1648, 0.5233, 0.5764], ["Sc", 0.8092, 0.0566, 0.7388], ["O", 0.7775, 0.5607, 0.6943], ["O", 0.1308, 0.9112, 0.6447], ["O", 0.1139, 0.886, 0.4015], ["La", 0.0715, 0.1708, 0.2582], ["O", 0.052, 0.1533, 0.4371], ["O", 0.9527, 0.9781, 0.5578], ["Sc", 0.3041, 0.9453, 0.4486], ["La", 0.5625, 0.8372, 0.448], ["O", 0.884, 0.2852, 0.7403], ["O", 0.4206, 0.7581, 0.7665], ["La", 0.4443, 0.6157, 0.5807], ["La", 0.3928, 0.9094, 0.8312], ["O", 0.1354, 0.5561, 0.7961], ["O", 0.7336, 0.6888, 0.3163], ["O", 0.553, 0.421, 0.2721], ["O", 0.8273, 0.0818, 0.2559], ["O", 0.5188, 0.2906, 0.7338], ["O", 0.2942, 0.3196, 0.3599], ["O", 0.2148, 0.4267, 0.7061], ["Sc", 0.9326, 0.892, 0.8247], ["Sc", 0.1037, 0.078, 0.6234], ["Sc", 0.753, 0.8985, 0.2975], ["Sc", 0.7605, 0.1875, 0.3092], ["O", 0.2483, 0.9075, 0.2524], ["La", 0.111, 0.3332, 0.7957], ["La", 0.2234, 0.7857, 0.5795], ["O", 0.9081, 0.6082, 0.3764], ["O", 0.5848, 0.3936, 0.3832], ["O", 0.6569, 0.958, 0.3518], ["Sc", 0.6592, 0.4582, 0.6209], ["O", 0.6527, 0.8257, 0.5472], ["O", 0.368, 0.724, 0.6493], ["O", 0.807, 0.3848, 0.2753], ["O", 0.5349, 0.0281, 0.4643], ["O", 0.4776, 0.1679, 0.8505], ["O", 0.9528, 0.0899, 0.6719], ["O", 0.2857, 0.013, 0.5248], ["O", 0.3719, 0.4779, 0.4812], ["O", 0.8463, 0.9047, 0.8961], ["O", 0.3419, 0.8227, 0.3931], ["Sc", 0.1236, 0.677, 0.3852], ["O", 0.7942, 0.2592, 0.3906], ["O", 0.4969, 0.2631, 0.6022], ["Sc", 0.8983, 0.7896, 0.3831], ["O", 0.5311, 0.84, 0.8762], ["H", 0.2785, 0.4863, 0.2141], ["H", 0.1618, 0.8185, 0.2514], ["H", 0.2306, 0.9856, 0.2694], ["H", 0.8034, 0.3878, 0.2337], ["H", 0.5185, 0.1896, 0.8886], ["H", 0.9232, 0.6984, 0.8963], ["H", 0.5443, 0.5485, 0.9153], ["H", 0.2186, 0.1164, 0.8226]]}, "structure_after_r2scan": {"lattice_angstrom": [[10.97, 0.0, 0.0], [-5.485, 9.5, 0.0], [0.0, 0.0, 23.182]], "sites_fractional": [["W", 0.1242, 0.5847, 0.0676], ["S", 0.7909, 0.2499, 0.9997], ["S", 0.7906, 0.2511, 0.1355], ["W", 0.2904, 0.9169, 0.0678], ["S", 0.9579, 0.5841, 0.9995], ["S", 0.9572, 0.5842, 0.1353], ["W", 0.1253, 0.0841, 0.0663], ["S", 0.7903, 0.7507, 0.0001], ["S", 0.7913, 0.7498, 0.1363], ["W", 0.291, 0.4169, 0.0677], ["S", 0.9563, 0.0839, 0.0001], ["S", 0.9596, 0.0837, 0.1344], ["W", 0.4573, 0.7509, 0.0686], ["S", 0.1241, 0.4172, 1.0], ["S", 0.1234, 0.4173, 0.1351], ["W", 0.4576, 0.2504, 0.0673], ["S", 0.1241, 0.9164, 0.999], ["S", 0.1232, 0.9177, 0.1345], ["W", 0.6251, 0.5838, 0.068], ["S", 0.2921, 0.2519, 0.9991], ["S", 0.2906, 0.2498, 0.1352], ["W", 0.7906, 0.9161, 0.0685], ["S", 0.4573, 0.5849, 0.0008], ["S", 0.459, 0.5842, 0.1353], ["W", 0.6243, 0.0839, 0.0682], ["S", 0.2915, 0.7508, 1.0], ["S", 0.2904, 0.751, 0.136], ["W", 0.791, 0.4175, 0.0671], ["S", 0.4576, 0.083, 0.9999], ["S", 0.4571, 0.0838, 0.1356], ["W", 0.9569, 0.7503, 0.0673], ["S", 0.6242, 0.4174, 0.9995], ["S", 0.6246, 0.4162, 0.1351], ["W", 0.9573, 0.2507, 0.068], ["S", 0.6239, 0.9158, 0.002], ["S", 0.6245, 0.9184, 0.1362], ["O", 0.8022, 0.402, 0.594], ["O", 0.1825, 0.2536, 0.5682], ["Sc", 0.5283, 0.6029, 0.277], ["O", 0.0247, 0.3167, 0.3191], ["Sc", 0.2203, 0.5063, 0.3255], ["Sc", 0.4948, 0.9191, 0.6914], ["O", 0.6691, 0.9054, 0.6845], ["La", 0.755, 0.0367, 0.8835], ["O", 0.9928, 0.3583, 0.4917], ["O", 0.8017, 0.7858, 0.6336], ["Sc", 0.529, 0.3966, 0.8177], ["O", 0.9544, 0.7358, 0.8597], ["Sc", 0.5958, 0.2178, 0.4152], ["Sc", 0.9911, 0.3061, 0.4082], ["O", 0.6288, 0.1466, 0.6849], ["Sc", 0.4379, 0.2587, 0.3171], ["O", 0.1626, 0.0241, 0.8201], ["O", 0.8415, 0.1582, 0.5755], ["La", 0.4343, 0.8793, 0.3032], ["O", 0.4336, 0.9906, 0.6191], ["Sc", 0.6867, 0.7018, 0.7082], ["O", 0.7869, 0.7835, 0.4503], ["O", 0.1472, 0.5113, 0.4031], ["O", 0.6557, 0.5636, 0.548], ["O", 0.9772, 0.8217, 0.7462], ["La", 0.6244, 0.1533, 0.5621], ["O", 0.9516, 0.7036, 0.5663], ["O", 0.367, 0.1532, 0.4131], ["Sc", 0.1719, 0.9844, 0.7326], ["Sc", 0.2004, 0.5502, 0.4911], ["Sc", 0.7932, 0.9687, 0.6134], ["O", 0.0715, 0.6317, 0.6824], ["Sc", 0.0062, 0.1799, 0.5209], ["O", 0.6494, 0.0688, 0.7967], ["O", 0.1163, 0.6808, 0.4755], ["Sc", 0.2454, 0.6345, 0.7195], ["O", 0.9363, 0.1028, 0.8116], ["O", 0.5522, 0.56, 0.8755], ["Sc", 0.9542, 0.7336, 0.654], ["La", 0.9854, 0.375, 0.6366], ["Sc", 0.6806, 0.2522, 0.7608], ["O", 0.2611, 0.1765, 0.6892], ["O", 0.5358, 0.5625, 0.7658], ["La", 0.3862, 0.2715, 0.5186], ["Sc", 0.5483, 0.7167, 0.8201], ["Sc", 0.4401, 0.1497, 0.6724], ["O", 0.6296, 0.3138, 0.4903], ["O", 0.3015, 0.4642, 0.2492], ["O", 0.4418, 0.6221, 0.3522], ["O", 0.3489, 0.973, 0.7358], ["O", 0.5731, 0.7914, 0.252], ["La", 0.9366, 0.5871, 0.7796], ["O", 0.5216, 0.5355, 0.6559], ["Sc", 0.3805, 0.3907, 0.7153], ["Sc", 0.4416, 0.4761, 0.4039], ["O", 0.201, 0.6683, 0.3051], ["La", 0.8666, 0.5112, 0.502], ["O", 0.3769, 0.7469, 0.5113], ["O", 0.2389, 0.1172, 0.2934], ["O", 0.7373, 0.839, 0.7833], ["O", 0.9631, 0.9902, 0.3327], ["O", 0.3127, 0.3266, 0.8003], ["Sc", 0.7401, 0.5146, 0.3238], ["Sc", 0.1605, 0.1015, 0.3815], ["O", 0.7274, 0.415, 0.8169], ["O", 0.5534, 0.1544, 0.3199], ["Sc", 0.809, 0.7723, 0.5378], ["O", 0.1667, 0.5369, 0.5767], ["Sc", 0.8105, 0.0654, 0.7406], ["O", 0.7801, 0.5755, 0.696], ["O", 0.1324, 0.9243, 0.6464], ["O", 0.1187, 0.8991, 0.4009], ["La", 0.0788, 0.1875, 0.2616], ["O", 0.0538, 0.1664, 0.4371], ["O", 0.9564, 0.9916, 0.5591], ["Sc", 0.3096, 0.9607, 0.4493], ["La", 0.5646, 0.8487, 0.4488], ["O", 0.8878, 0.2986, 0.7426], ["O", 0.4265, 0.7744, 0.7667], ["La", 0.4515, 0.6312, 0.5812], ["La", 0.3979, 0.9298, 0.8304], ["O", 0.1401, 0.5707, 0.7981], ["O", 0.7368, 0.7028, 0.3164], ["O", 0.5576, 0.4347, 0.2701], ["O", 0.8324, 0.0948, 0.2538], ["O", 0.5237, 0.3063, 0.7342], ["O", 0.2899, 0.3302, 0.3573], ["O", 0.2159, 0.4388, 0.708], ["Sc", 0.9337, 0.9017, 0.8251], ["Sc", 0.1069, 0.092, 0.6249], ["Sc", 0.7586, 0.9124, 0.2967], ["Sc", 0.7679, 0.2023, 0.3091], ["O", 0.2521, 0.9141, 0.2496], ["La", 0.1116, 0.3443, 0.7973], ["La", 0.2268, 0.7976, 0.5806], ["O", 0.9101, 0.6219, 0.377], ["O", 0.5835, 0.4067, 0.3816], ["O", 0.6651, 0.9759, 0.3504], ["Sc", 0.6625, 0.4731, 0.6217], ["O", 0.657, 0.8427, 0.5474], ["O", 0.3705, 0.7361, 0.6501], ["O", 0.8044, 0.3964, 0.273], ["O", 0.5394, 0.0431, 0.4636], ["O", 0.4827, 0.186, 0.8529], ["O", 0.9555, 0.1018, 0.6741], ["O", 0.2924, 0.0288, 0.5253], ["O", 0.3706, 0.4892, 0.4808], ["O", 0.832, 0.8978, 0.8973], ["O", 0.3456, 0.8359, 0.394], ["Sc", 0.1259, 0.6928, 0.3869], ["O", 0.7973, 0.2761, 0.3903], ["O", 0.5007, 0.2773, 0.6036], ["Sc", 0.902, 0.8042, 0.3834], ["O", 0.528, 0.8501, 0.878], ["H", 0.2806, 0.508, 0.2177], ["H", 0.178, 0.8211, 0.261], ["H", 0.2347, 0.9906, 0.2675], ["H", 0.766, 0.3875, 0.2349], ["H", 0.5634, 0.2222, 0.8783], ["H", 0.9022, 0.7023, 0.8951], ["H", 0.6066, 0.5937, 0.9103], ["H", 0.2213, 0.126, 0.8255]]}, "definitions": "The barrier for holes is the channel's valence edge less the insulator's, and that for electrons is the insulator's conduction edge less the channel's. By our own rule, the glass's valence edge passes over one filled level for every 20 anions, which in oxides usually puts it 0.2 to 0.7 eV under the highest, and with nitrogen can put it further. Its conduction edge passes over up to as many empty levels that are spread over fewer than ten atoms.", "run_times": ["r²SCAN and HSE06 on the channel in our DFT code, 2 runs (3 to 12 atoms): 22 to 28 s each on 16 vCPUs (AMD EPYC, Intel Xeon).", "melt, quench and vibrations of the glass with PET-MAD, 6 runs (100 atoms): 1,862 to 2,457 s each on 4 vCPUs (AMD EPYC).", "r²SCAN relaxation of the glass in our DFT code, 6 runs (100 atoms): 125 to 607 s each on 16 vCPUs (AMD EPYC, Intel Xeon).", "levels of the glass in our DFT code, once with HSE06 and twice with dielectric-dependent PBE0, 6 runs (100 atoms): 281 to 528 s each on 16 vCPUs (AMD EPYC).", "melt and quench of the film with PET-MAD, 16 runs (122 atoms): 1,379 to 2,052 s each on 4 vCPUs (AMD EPYC, Intel Xeon).", "relaxation of the sheet on the film with PET-MAD and D3, 16 runs (158 atoms): 393 to 631 s each on 4 vCPUs (AMD EPYC).", "r²SCAN+rVV10 relaxation of the stack in our DFT code, 16 runs (158 atoms): 63 to 123 s each on 16 vCPUs (AMD EPYC, Intel Xeon)."]}